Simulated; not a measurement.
{"material": "amorphous Si₅₂Al₃₅B₁₃ oxide", "nominal_atomic_percent": {"Al": 12.68, "B": 4.71, "O": 63.77, "Si": 18.84}, "how_its_cells_were_made": "The learned potential PET-MAD-S 1.6 cooled 6 melts of about 101 atoms (starting temperature 4300 to 4500 K) at 120 K/ps, with its pressure corrected to DFT's, to 45% of their starting temperature, and then to 300 K in a few ps. VASP, in r²SCAN+rVV10 without spin, then relaxed each glass's atoms and volume at 0 K. Springs kept the hot anions from pairing. So fast a quench leaves more disorder than a real glass has, and the composition may really crystallise or unmix.", "cell": "Number 6 of 6. One cell's values scatter about the glass's.", "atoms_in_the_cell": {"Al": 13, "B": 5, "O": 65, "Si": 19}, "structure": {"method": "A learned potential's quench, last relaxed in r²SCAN+rVV10 by our DFT code.", "cubic_cell_side_angstrom": 11.149, "positions_angstrom": {"Al": [[8.13, 5.29, 8.04], [2.25, 0.05, 5.48], [11.07, 4.06, 9.97], [4.12, 6.99, 6.81], [2.06, 5.36, 0.43], [10.82, 1.12, 7.18], [6.2, 11.1, 3.91], [7.51, 0.19, 6.51], [8.59, 0.7, 2.81], [10.09, 3.16, 3.51], [0.7, 9.38, 4.39], [0.83, 1.37, 3.23], [8.49, 8.21, 7.7]], "B": [[6.16, 7.82, 8.38], [4.88, 1.43, 5.79], [6.46, 2.52, 2.37], [2.57, 4.29, 9.11], [1.92, 8.64, 6.83]], "O": [[5.07, 10.77, 9.79], [1.95, 1.71, 2.02], [10.97, 0.54, 8.73], [5.52, 4.52, 0.29], [7.11, 4.82, 9.34], [1.57, 0.83, 10.73], [6.16, 0.83, 5.45], [7.61, 3.17, 2.05], [8.03, 10.72, 4.22], [10.57, 2.46, 10.48], [0.42, 6.84, 8.43], [2.08, 7.14, 1.0], [5.39, 9.68, 3.61], [5.76, 9.29, 0.63], [9.93, 4.85, 8.69], [5.74, 7.03, 3.59], [8.84, 2.95, 4.66], [6.43, 6.97, 10.79], [9.33, 6.6, 7.08], [7.55, 7.83, 1.93], [8.36, 8.86, 10.98], [3.78, 0.03, 0.88], [6.79, 1.24, 2.86], [5.19, 2.91, 2.26], [4.89, 7.59, 8.28], [8.97, 1.21, 6.63], [10.25, 9.54, 4.93], [1.75, 9.4, 1.52], [3.44, 8.03, 3.18], [4.85, 2.68, 6.29], [9.89, 4.34, 2.33], [2.36, 3.49, 6.05], [2.0, 9.43, 5.65], [1.27, 3.92, 8.82], [7.73, 0.02, 10.16], [8.13, 7.93, 4.4], [10.28, 10.96, 11.04], [8.4, 10.75, 1.57], [7.19, 6.99, 7.9], [10.64, 2.88, 6.69], [3.36, 8.98, 10.61], [4.68, 8.16, 5.63], [8.11, 9.57, 6.43], [8.08, 5.25, 0.56], [10.19, 1.45, 2.93], [2.45, 7.44, 6.9], [0.84, 7.93, 3.47], [1.33, 11.0, 3.91], [0.27, 5.15, 6.26], [0.53, 3.04, 4.31], [7.8, 5.55, 3.21], [3.84, 0.67, 5.39], [4.3, 5.31, 6.38], [6.84, 9.05, 8.73], [1.04, 0.94, 6.24], [2.91, 5.19, 10.06], [6.58, 0.39, 7.89], [8.08, 3.91, 6.96], [0.69, 8.61, 10.31], [3.18, 4.68, 1.6], [3.65, 2.52, 0.18], [9.81, 8.85, 8.58], [0.43, 5.0, 0.15], [1.15, 9.25, 7.79], [3.59, 3.71, 8.36]], "Si": [[6.55, 10.65, 9.18], [4.78, 8.25, 4.06], [8.69, 9.34, 4.9], [2.71, 1.28, 0.66], [4.49, 10.06, 11.11], [1.95, 8.62, 0.11], [0.19, 8.41, 8.78], [0.79, 3.64, 5.87], [7.01, 8.23, 0.48], [8.76, 10.44, 0.04], [10.69, 5.82, 7.58], [8.99, 2.87, 6.24], [3.8, 3.85, 6.79], [2.04, 8.05, 2.44], [4.34, 3.72, 1.06], [11.14, 0.98, 10.26], [6.73, 5.35, 10.77], [8.37, 4.64, 1.99], [7.3, 7.06, 3.3]]}}, "density": {"method": "The volume that VASP's r²SCAN+rVV10 gave after the learned potential's quench.", "known_error": "It was 4% from the measured density (root mean square) in 45 oxide glasses and dense films.", "g_per_cm3": 2.37}, "thermal_conductivity": {"method": "Calculated by the harmonic theory of Allen and Feldman, in r²SCAN+rVV10 without spin, by our plane-wave PAW DFT code. That relaxed the cell's atoms again at its volume, to 0.003 eV/Å, and found its force constants by perturbation theory, at 500 eV and Γ. They were interpolated to 4×4×4 wavevectors, with the long-ranged forces of the Born charges. A mode's diffusivity sums its couplings to the others by the heat flux, and we gave that sum's delta function a Gaussian's standard deviation of 1.5 meV, which is four spacings of the lower half of the modes. The modes have Bose–Einstein statistics, and the structure is frozen at every temperature. Anharmonicity, the long free paths of sound waves, any electrons' heat and a film's interfaces are left out.", "known_error": "It usually reads low, and it failed its check on films. For about 55 bulk oxide glasses at room temperature, it gave a median 0.8 of the measured value, and 0.65 to 1.1 for eight in ten. About a quarter of those were measured as diffusivities, which we multiplied by our own heat capacities. For 19 oxide and nitride films the median was 0.8 too, but that range was 0.5 to 1.6, and it predicted the changes between one laboratory's films no better than assuming none. In–Zn and In–Ga–Zn oxides read 0.45 to 0.75, and no oxide of Hf or Zr could be checked. Other temperatures are nearly unchecked, and the cold values can be much lower still, as Si₃N₄'s was at 100 K.", "cautions": ["Some of these results are doubtful; see the notes after them."], "at_300_k_w_per_m_k": 0.891, "along_x_y_and_z_at_300_k_w_per_m_k": [0.931, 0.872, 0.87], "by_temperature_w_per_m_k": {"100 K": 0.44, "150 K": 0.612, "200 K": 0.734, "250 K": 0.823, "300 K": 0.891, "400 K": 0.984, "500 K": 1.04, "600 K": 1.08}, "notes_on_the_results": {"cautions": ["In this cell, some interpolated modes away from Γ are imaginary, and are left out."]}}, "dielectric_response": {"method": "Perturbation theory in r²SCAN+rVV10 by our DFT code, on a shifted 2×2×2 mesh, with the ions' part from the harmonic modes at Γ. One soft mode can dominate that part in a cell.", "known_error": "These weren't themselves checked against measurements. In 356 oxide cells both constants were a median 2% above those of a method in VASP, whose static constant erred by about 25% against measured oxides. That one was 1.6 to 1.8 times too high for five of nine films with much La or Zr, and only 0.4 to 0.6 of the four highest measured constants, those of Nb₂O₅, SrTa₂O₆, LaLuO₃ and a bismuth borate.", "electronic_dielectric_constant": 2.31, "static_dielectric_constant": 4.8, "mean_born_charges_e": {"Al": 2.66, "B": 2.16, "O": -1.63, "Si": 3.19}}, "run_times": ["r²SCAN+rVV10 relaxation, perturbation theory with a field and Allen–Feldman sums in our DFT code (102 atoms): 403 s on 16 vCPUs (AMD EPYC)."]}